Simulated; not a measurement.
{"formula": "ZnNi9O10", "space_group": "P-1", "property": "lattice thermal conductivity", "of": {"temperature_K": 300}, "method": {"name": "the phonons' Boltzmann equation with three-phonon, four-phonon and isotope scattering but none by spins, and wave-like tunnelling between branches, on forces from r²SCAN+U", "program": "The DFT code, phono3py 4.13 and FourPhonon 1.3, with our own scripts for the force constants", "known_error": "In our test of r²SCAN near 300 K on 44 crystals that are bonded in three dimensions, it lay typically 13% above single crystals' measured values and 50% above polycrystals', and one in ten was off by a factor of 2. None of those was a metal or a magnet, or held hydrogen."}, "notes": ["The conductivity is a mean over directions, for the perfect lattice as it is at 0 K, whether or not that survives to this temperature.", "The force constants were fitted to the forces in 142 randomly displaced supercells, with Born charges found by perturbation theory with PBEsol+U, on the crystal as relaxed in that, with a U of 6.2 eV on Ni.", "The forces are those of the ferrimagnetic state that was calculated, at 0 K. Heat that the spins carry is left out, and so is their scattering of phonons. That scattering would lower the lattice's part, above all where the spins are disordered. In our test at 300 K, MnF₂, MnO and MnTe, and NiO and Fe₂O₃ with a U, came out at 0.7 to 1.4 times their measured conductivities, but Cr₂O₃ at 3.4 times.", "The strongest bonds set the cubic forces' share, which says little of a loosely held atom.", "The carriers' medians are weighted by the heat that each mode carries, and that of the free path needn't be the product of the other two. These medians follow whichever modes still carry the heat, so more scattering can raise them.", "Branches are counted from the lowest at each wavevector.", "The phonons' mesh has 343 wavevectors, and a listed mode's share of the heat is that of all its equivalent wavevectors together. The modes nearest Γ also stand for the longer waves that the mesh misses, so their shares, and those of the lowest frequencies, depend on the mesh.", "Tunnelling between branches is in the conductivity, and is left out of the shares of the heat and of the medians.", "This cell is nearly made up of copies of a smaller one, whose branches it folds together, so tunnelling's share isn't settled. In our test, on structures that a learned potential relaxed and with its forces, practically pure MgO, Si and AlN in cells of 16 to 64 atoms got 11 to 25% less conductivity than in their own cells, and up to 22% of it counted as tunnelling, against under 1%.", "The crystal is taken as perfectly ordered, and any mixing of its elements on one kind of site, as in a solid solution, would usually lower the conductivity, and greatly if their masses differ widely.", "An element's sites are numbered in the order in which the structure lists them.", "The heat capacity and the diffusivity too are the vibrations' alone.", "Wavevectors q are in the reciprocal axes of the conventional cell.", "The remaining notes are on the crystal's structure and ground state.", "In our tests on oxides of divalent Mn or Ni, the gap in r²SCAN with a U was mostly too narrow, by up to 1.8 eV.", "r²SCAN+U can choose the wrong magnetic order, or give one to a crystal that really has none."], "structure": {"cell": {"a": 5.137, "b": 5.924, "c": 6.625, "alpha": 102.82, "beta": 97.42, "gamma": 106.81}, "sites": [["Zn", "1a", 0, 0, 0], ["Ni", "1c", 0, 0.5, 0], ["Ni", "2i", 0.2002, 0.4004, 0.4005], ["Ni", "2i", 0.2008, 0.8998, 0.3998], ["Ni", "2i", 0.3988, 0.3, 0.7992], ["Ni", "2i", 0.3998, 0.7996, 0.7998], ["O", "2i", 0.0995, 0.4504, 0.7002], ["O", "2i", 0.1006, 0.9493, 0.6976], ["O", "2i", 0.3017, 0.3524, 0.101], ["O", "2i", 0.3025, 0.849, 0.1009], ["O", "2i", 0.5002, 0.7497, 0.5009]], "relaxed_in": "r²SCAN+U (U = 2.4 eV on Ni)", "starting_structure": "a calculated one from the Materials Project"}, "values": {"conductivity_W_per_m_K": 21, "conductivity_by_axis_W_per_m_K": {"a": 21, "b": 22, "c": 20}, "isotopically_pure_conductivity_W_per_m_K": 22, "conductivity_in_100_nm_grains_W_per_m_K": 11, "conductivity_by_axis_within_one_100_nm_grain_W_per_m_K": {"a": 12, "b": 11, "c": 11}, "frequency_below_which_heat_is_carried_in_100_nm_grains_cm-1": {"50%": 121, "90%": 283}, "percent_of_heat_by_the_lowest_three_branches_in_100_nm_grains": 60, "lattice_thermal_diffusivity_mm2_per_s": 5.8, "isochoric_heat_capacity_MJ_per_m3_K": 3.66, "heat_carriers": {"median_free_path_nm": 88, "median_speed_km_per_s": 3.6, "median_lifetime_ps": 22, "percent_of_heat_capacity_that_carries_half_the_heat": 0.67}, "frequency_below_which_heat_is_carried_cm-1": {"50%": 81, "90%": 238}, "percent_of_heat_by_frequency_cm-1": {"0 to 50": 18, "50 to 100": 42, "100 to 150": 20, "150 to 200": 5, "200 to 250": 7, "250 to 300": 4, "over 300": 4}, "percent_of_heat_by_branch": {"1": 41, "2": 14, "3": 23, "4": 2, "5": 1, "6": 1, "7 to 60": 18}, "modes_that_carry_the_most_heat": [{"branch": 3, "at": "q = (0, 1/7, −1/7)", "equivalent_wavevectors": 2, "frequency_cm-1": 68, "speed_km_per_s": 6.8, "lifetime_ps": 96, "percent_of_heat": 5.0}, {"branch": 1, "at": "q = (1/7, −1/7, 0)", "equivalent_wavevectors": 2, "frequency_cm-1": 40, "speed_km_per_s": 3.7, "lifetime_ps": 190, "percent_of_heat": 3.3}, {"branch": 1, "at": "q = (0, 1/7, 0)", "equivalent_wavevectors": 2, "frequency_cm-1": 32, "speed_km_per_s": 3.7, "lifetime_ps": 200, "percent_of_heat": 3.2}, {"branch": 3, "at": "q = (1/7, 0, 0)", "equivalent_wavevectors": 2, "frequency_cm-1": 70, "speed_km_per_s": 6.9, "lifetime_ps": 37, "percent_of_heat": 2.4}, {"branch": 1, "at": "q = (1/7, −1/7, 1/7)", "equivalent_wavevectors": 2, "frequency_cm-1": 47, "speed_km_per_s": 3.6, "lifetime_ps": 150, "percent_of_heat": 2.1}, {"branch": 3, "at": "q = (0, 0, 1/7)", "equivalent_wavevectors": 2, "frequency_cm-1": 54, "speed_km_per_s": 7.1, "lifetime_ps": 35, "percent_of_heat": 1.8}, {"branch": 1, "at": "q = (0, 1/7, 1/7)", "equivalent_wavevectors": 2, "frequency_cm-1": 48, "speed_km_per_s": 3.7, "lifetime_ps": 140, "percent_of_heat": 1.7}, {"branch": 1, "at": "q = (1/7, 1/7, −1/7)", "equivalent_wavevectors": 2, "frequency_cm-1": 55, "speed_km_per_s": 3.6, "lifetime_ps": 120, "percent_of_heat": 1.6}], "heat_capacity_weighted_anharmonic_linewidth_percent_of_frequency": 1.7, "cubic_forces_at_classical_thermal_displacements_percent_of_harmonic": 17, "four_phonon_percent_of_heat_carrying_phonons_scattering": 6, "tunnelling_percent_of_conductivity": null}, "ground_state": {"method": "r²SCAN+U", "program": "dft", "energy_above_hull_meV_per_atom": 13, "magnetic_order": "ferrimagnetic"}, "notes_on_the_results": {"notes": ["The conductivity would be 6% higher without four-phonon scattering, and 1% lower in the relaxation-time approximation.", "Our own correction for the longest sound waves, which phono3py's mesh samples poorly, gives 14% of the conductivity.", "The grains' walls are taken to scatter every phonon. The conductivity in grains includes 1.1 W/(m K) of tunnelling, which was calculated again with the walls' scattering added to the modes' widths. The values by axis within one grain include tunnelling.", "Tunnelling isn't calculated again for the mean values without four-phonon scattering and with one isotope of each element, but is held at 1.1 W/(m K).", "By the fitted force constants, the lowest optical mode at Γ is 154 cm⁻¹, moving the atoms mostly along b, with 54% of its kinetic energy on Zn and 39% on Ni (15% on Ni3 and 12% on Ni2); and the lowest mode of the waves that double the cell, at q = (0, 0, 1/2), is 95 cm⁻¹, moving the atoms mostly along b, with 59% of its kinetic energy on Ni (19% on Ni4 and 18% on Ni5), 24% on Zn and 17% on O. A mode can be low because its atoms are heavy, so these shares needn't show which atom is held most loosely.", "A separate calculation of its harmonic spectrum, by frozen waves, found no imaginary mode at its own wavevectors."]}, "run_times": {"this_property": ["Drawing of randomly displaced supercells: 3 s on 4 vCPUs (AMD EPYC).", "r²SCAN+U single point, 146 runs (spin-polarised): from 11 s (60 atoms, 4 k-points) to 72 s (100 atoms, 6 k-points) on 16 vCPUs, summing to 75 min.", "PBEsol+U single point (20 atoms, 60 k-points, spin-polarised): 21 s on 4 vCPUs (AMD EPYC).", "PBEsol+U single point (20 atoms, 240 k-points, spin-polarised): 23 s on 16 vCPUs (AMD EPYC).", "PBEsol+U relaxation (20 atoms, 60 k-points, spin-polarised, 5 steps): 12 s on 16 vCPUs (AMD EPYC).", "PBEsol+U single point with band energies, 2 runs (20 atoms, 240 k-points, spin-polarised): 24 s (bands at 14 k-points) and 34 s (bands at 204 k-points) on 16 vCPUs (AMD EPYC).", "PBEsol+U DFPT permittivity and Born charges with their ground state (20 atoms, 80 k-points, further k-points of its own for the field's response, spin-polarised): 1.7 min on 16 vCPUs (AMD EPYC).", "phono3py and FourPhonon, phonon Boltzmann transport with three-phonon scattering and randomly sampled four-phonon processes, after a fit of force constants to given forces (20 atoms, 343 three-phonon q-points): 18 min on 16 vCPUs (AMD EPYC).", "Together these used 26 vCPU-hours."]}}